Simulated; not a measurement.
{"formula": "Sn6NbOF15", "space_group": "Cc", "property": "band gap", "method": {"name": "HSE06, without phonons or spin–orbit coupling, but for the values that name the coupling", "program": "dft", "known_error": "In our tests on 25 oxides of early transition metals to which it gave 2 to 4 eV, HSE06 missed the measured gap, mostly an edge of absorption, by 0.4 eV on average, and was usually too wide."}, "notes": ["HSE06's band edges were sought on its k-mesh, at points where the ground state's bands lie at or near their edges, and where its own levels pointed to a narrower gap. So a place that symmetry doesn't fix is usually taken from those bands, and is only rough.", "The change that spin–orbit coupling makes to the gap is from HSE06 made self-consistent with it.", "Coordinates of k are in the reciprocal axes of the conventional cell."], "structure": {"cell": {"a": 18.795, "b": 7.967, "c": 10.868, "beta": 91.12}, "sites": [["Sn", "4a", 0, 0.0778, 0], ["Sn", "4a", 0.0581, 0.4108, 0.3463], ["Sn", "4a", 0.1311, 0.1836, 0.7263], ["Sn", "4a", 0.2818, 0.1812, 0.4031], ["Sn", "4a", 0.3546, 0.4113, 0.7801], ["Sn", "4a", 0.4128, 0.0785, 0.1279], ["Nb", "4a", 0.2019, 0.3295, 0.0522], ["O", "4a", 0.15, 0.3383, 0.9139], ["F", "4a", 0.0415, 0.3489, 0.7579], ["F", "4a", 0.0558, 0.1318, 0.5724], ["F", "4a", 0.0721, 0.0242, 0.8363], ["F", "4a", 0.1474, 0.4978, 0.6356], ["F", "4a", 0.1473, 0.163, 0.1378], ["F", "4a", 0.265, 0.3364, 0.2154], ["F", "4a", 0.2674, 0.1579, 0.0006], ["F", "4a", 0.2704, 0.499, 0.5068], ["F", "4a", 0.34, 0.0224, 0.2929], ["F", "4a", 0.3572, 0.1324, 0.5544], ["F", "4a", 0.3699, 0.3478, 0.3677], ["F", "4a", 0.4235, 0.495, 0.1529], ["F", "4a", 0.4452, 0.3796, 0.9035], ["F", "4a", 0.4666, 0.1217, 0.7246], ["F", "4a", 0.4902, -0.004, 0.9764]], "relaxed_in": "r²SCAN", "starting_structure": "a calculated one from the Materials Project"}, "values": {"band_gap_eV": 3.95, "gap_type": "direct", "valence_top_at": "near k = (1, 0.41, 0)", "conduction_bottom_at": "near k = (1, 0.41, 0)", "least_direct_gap_eV": 3.95, "band_gap_with_spin_orbit_eV": 3.95, "least_direct_gap_with_spin_orbit_eV": 3.95}, "ground_state": {"method": "r²SCAN", "program": "dft", "energy_above_hull_meV_per_atom": 0, "band_gap_eV": 3.13, "band_gap_with_spin_orbit_eV": 3.12, "magnetic_order": "none"}, "notes_on_the_results": {"notes": ["The valence bands are as high at the zone-boundary point k = (1, 0, 0), to within 0.01 eV.", "The conduction bands are as low at the zone-boundary point k = (0.5, 0.5, 0), to within 0.01 eV."]}, "run_times": {"this_property": ["HSE06 single point with band energies, 2 runs (46 atoms, 9 k-points): 54 s (bands at 3 k-points) and 64 s (bands at 6 k-points) on 32 vCPUs (AMD EPYC).", "HSE06+SOC single point with band energies (46 atoms, 9 k-points, bands at 3 k-points): 21 min on 32 vCPUs (Intel Xeon).", "Together these used 12 vCPU-hours."]}}